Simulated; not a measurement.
{"formula": "RbSmSe2", "space_group": "R-3m", "property": "Seebeck coefficient against doping and temperature", "of": {"carriers": "holes"}, "method": {"name": "Boltzmann equation at a constant relaxation time, on r²SCAN's bands with spin–orbit coupling and without rVV10", "program": "VASP 6.6.1 and BoltzTraP2 26.3.1", "known_error": "In our only tests with gaps over 1 eV in r²SCAN, on three oxides and TiCoSb, whose gaps reach 2.2 eV, it fell short of all 14 measured coefficients, typically by a third."}, "notes": ["The bands are VASP's, with its own PAW files, since our DFT code can't give spin–orbit coupling with the PAW files that we made to hold 4f in the core. So their gap without the coupling can differ from the ground state's.", "BoltzTraP2 interpolated the bands from 270 k-points that symmetry leaves distinct, and misses further points near the edges by about 1 meV.", "Each mass is that of one parabolic band with as many holes and the same conductivity or Seebeck coefficient.", "The values without an axis are for grains of all orientations side by side.", "While one sign of carrier conducts, the coefficient depends on how the relaxation time changes with energy, and not on its length. The second set of values has scattering in proportion to the density of states, which in doped crystals missed measurements by more, nearly always falling short, and sometimes had the wrong sign.", "Doping only moves the Fermi level in the static crystal's bands, which is crude at 10²¹ per cm³. Phonon drag and polarons are left out, and whether the crystal can be so doped or so heated isn't calculated.", "The remaining notes are on the crystal's structure and ground state.", "Sm is calculated as trivalent, with its 4f electrons held in the core, so their moment and levels are left out. Its PAW file is pslibrary's, regenerated with an added f projector that was set by agreement with VASP.", "Sm's empty 4f level may really lie below the conduction band, and narrow the gap.", "The gap in r²SCAN+rVV10 is usually too narrow, unless a real 4f level lies inside it."], "caution": "Some of these results are doubtful; see the notes after them.", "values": {"net_doping_per_cm3": [1e+18, 1e+19, 1e+20, 1e+21], "seebeck_coefficient_microvolt_per_K": {"300 K": [448, 257, 107, 35], "600 K": [564, 368, 190, 76], "900 K": [641, 444, 256, 118]}, "seebeck_coefficient_with_scattering_by_density_of_states_microvolt_per_K": {"300 K": [374, 185, 42, -11], "600 K": [478, 282, 106, -3], "900 K": [546, 348, 160, 20]}, "seebeck_coefficient_by_axis_microvolt_per_K": {"a": {"300 K": [449, 258, 108, 32], "600 K": [564, 368, 188, 72], "900 K": [639, 442, 253, 114]}, "c": {"300 K": [436, 244, 91, 65], "600 K": [571, 376, 210, 114], "900 K": [674, 478, 294, 150]}}, "conductivity_over_relaxation_time_1e18_per_ohm_m_s": {"300 K": [0.046, 0.44, 3.6, 19], "600 K": [0.034, 0.33, 2.9, 17], "900 K": [0.025, 0.25, 2.3, 16]}, "conductivity_over_relaxation_time_by_axis_1e18_per_ohm_m_s": {"a": {"300 K": [0.064, 0.62, 5.0, 26], "600 K": [0.047, 0.47, 4.1, 24], "900 K": [0.035, 0.35, 3.3, 21]}, "c": {"300 K": [0.0092, 0.088, 0.61, 5.2], "600 K": [0.0063, 0.062, 0.54, 4.9], "900 K": [0.0052, 0.052, 0.5, 4.5]}}, "fermi_level_below_the_valence_band_top_eV": {"300 K": [-0.07, -0.01, 0.09, 0.29], "600 K": [-0.21, -0.09, 0.05, 0.27], "900 K": [-0.38, -0.2, -0.01, 0.23]}, "conductivity_mass_in_electron_masses": {"300 K": [0.62, 0.64, 0.79, 1.5], "600 K": [0.84, 0.85, 0.96, 1.6], "900 K": [1.1, 1.1, 1.2, 1.8]}, "seebeck_mass_in_electron_masses": {"300 K": [0.7, 0.72, 0.84, 1.2], "600 K": [0.87, 0.87, 0.95, 1.3], "900 K": [1.0, 1.1, 1.1, 1.5]}, "highest_power_factor_over_relaxation_time_1e10_W_per_m_K2_s": {"300 K": 4.1, "600 K": 11, "900 K": 22}, "doping_at_that_power_factor_per_cm3": {"300 K": 8e+19, "600 K": 2e+20, "900 K": 1e+21}, "seebeck_coefficient_at_that_power_factor_microvolt_per_K": {"300 K": 120, "600 K": 136, "900 K": 118}, "gap_of_these_bands_eV": 2.07}, "structure": {"cell": {"a": 4.277, "c": 23.718}, "sites": [["Rb", "3a", 0, 0, 0], ["Sm", "3b", 0, 0, 0.5], ["Se", "6c", 0, 0, 0.2337]], "relaxed_in": "r²SCAN+rVV10", "starting_structure": "a measured one from the Crystallography Open Database"}, "ground_state": {"method": "r²SCAN+rVV10", "program": "our DFT code", "energy_above_hull_meV_per_atom": 0, "magnetic_order_without_4f_moments": "none"}, "notes_on_the_results": {"notes": ["The bands have a gap of 2.07 eV, against a gap of 2.23 eV without spin–orbit coupling. The 4f electrons of Sm are held in the core. That leaves out their moments, which would scatter the carriers, and their levels, which may lie in the gap and trap them.", "Within 0.3 eV of their top, the valence bands have maxima at Γ (one valley) and at Γ (one valley, 0.17 eV lower).", "The highest power factor is sought among the dopings of 10¹⁷ to 10²¹ per cm³ that give the coefficient the carriers' own sign, and leave the Fermi level within 0.5 eV of the gap. At 900 K it is still rising at one of those limits."]}, "run_times": {"this_property": ["VASP, r²SCAN single point, 2 runs (4 atoms): 24 s (49 k-points, light settings) and 39 s (196 k-points) on 4 vCPUs (AMD EPYC).", "VASP, r²SCAN single point with band energies (4 atoms, 81 k-points, bands at 59 k-points): 75 s on 4 vCPUs (AMD EPYC).", "VASP, r²SCAN+SOC single point with band energies, 3 runs (4 atoms, 81 k-points): from 9.6 min (bands at 48 k-points) to 18 min (bands at 143 k-points) on 4 vCPUs (AMD EPYC), summing to 43 min.", "BoltzTraP2, band interpolation and Boltzmann transport (4 atoms, 5 bands, 270 irreducible k-points): 5 s on 4 vCPUs (Intel Xeon).", "BoltzTraP2, band interpolation and search for valleys (4 atoms, 5 bands, 270 irreducible k-points): 3 s on 4 vCPUs (Intel Xeon).", "Together these used 3.0 vCPU-hours."]}}